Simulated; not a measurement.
{"defect": "a vacancy of O", "passivant": "H", "place": "2.8 Å into the amorphous Al₂O₃ from interface 1, the upper As-terminated (001) face of In₀.₅Ga₀.₅As under Al₂O₃", "stack": "Al₂O₃ on As-terminated In₀.₅Ga₀.₅As(001)", "series": ["the passivants of one O vacancy (at O132, a vacancy of O) in a stack of Al₂O₃ on As-terminated In₀.₅Ga₀.₅As(001), by the passivant", "H at the O vacancy of amorphous Al₂O₃ in a stack of Al₂O₃ on As-terminated In₀.₅Ga₀.₅As(001), by its depth at interface 1, the upper As-terminated (001) face of In₀.₅Ga₀.₅As under Al₂O₃"], "model": "The clean cell has 247 atoms and is 11.8 × 11.7 Å in the plane. It repeats 20 Å of In₀.₅Ga₀.₅As and 12 Å of amorphous Al₂O₃, with no vacuum. The cell is a periodic stack of 20 Å of In₀.₅Ga₀.₅As(001), at its own r²SCAN lattice in the plane, and 12 Å of amorphous Al₂O₃, of about 3.2 g/cm³. The alloy is ordered, with In and Ga in alternate planes that are normal to the interface. The channel's two faces have 13 As–Al and 4 As–H bonds, and 4 As–As between their own atoms. The film has just enough oxygen to close every shell. The learned potentials NEP89 and PET-MAD melted the film and cooled it over about 110 ps, with restraints that kept the faces' chosen bonds, the layers and a small dipole, and kept it from crystallising. It was chosen from several such quenches for a clean gap and a weak field in the channel, in r²SCAN. r²SCAN made and undid 12 defects in it, to let it settle, and relaxed its atoms and its period. A real interface has many local structures, and this is only one model. Its faces' As was allowed to bond to the film's metal but not to O, which sets a large dipole. Seven As atoms there are threefold. In HSE06 the film's bands, and probably its defects' levels with them, lie 1.7 eV lower against the channel than on a cation-terminated (001) face, and the barrier for electrons is 1.1 eV in place of 2.8. Measured barriers are nearer the latter.", "method": "Plane-wave PAW DFT in our DFT code, with waves that fade out about a cutoff of 510 eV and end at 561, the one k-point (¼, ¼, ¼) and 0.01 eV of Gaussian smearing. The meta-GGA r²SCAN and the screened hybrid HSE06 each relaxed all the atoms, at a fixed lattice. The learned potential PET-MAD, which knows no charge, relaxed 46 starts of the bare defect and 86 with the passivant, and proposed their forms. Rough neutral single points, and then the relaxed states' orbitals, suggested which charges could be stable with the Fermi level between about -1.6 and 1.5 eV on HSE06's scale below. No charge past ±4 was tried, nor past ±2 in a cell that differs from the clean one only by an O atom or an added H. r²SCAN relaxed the likeliest forms, and any that were built by rule, with the charge +2 or 0 when bare and +1, 0 or −1 with the passivant. In each charge that the bare defect or the passivated one held, it also relaxed any new form among the lowest two that another learned potential found from those forms and 32 or more distortions. For the bare and the passivated defect that search had two rounds, whose starts and forms are counted together, repeats included. The second had more and other distortions, and handed up to twice as many forms to r²SCAN. HSE06 relaxed the lowest of them, and further starts. Each charge's lowest state was then solved again with a free spin and a search for lower electronic states. A charge counts only if it stays at the defect, and its periodic images are removed by this study's own solution of Komsa and Pasquarello's model for layered dielectrics. The single points are only of the charges that HSE06 holds. So small a cell can't show a shallow level. A layer's band edges are calculated apart, in the same functional on a k-mesh, and lined up by the potential at its inner atoms. They are the bulk material's, and lack a thin layer's confinement, though a monolayer's are those of the lone sheet. A crystal's have r²SCAN's shift from spin–orbit coupling, which nothing else has, and a glass's lie in the tails of its bands. No energy has vibrations or temperature.", "known_errors": "Against 10 measured activation energies of H₂'s reaction with dangling bonds and of the H's loss, with zero-point terms, HSE06 was 0.35 eV off on average (16% of their size). That missed our marks, but beat predicting no change between like cases. The others' mean misses were: HISS 0.36 eV (17%), r²SCAN 0.39 eV (18%). At the Si and Ge of a channel, its barriers counted from H₂ in the gas were on average 0.33 eV too low (21%), and its energies to free an H atom 0.48 eV too high (18%). Some of the measured barriers count from H₂ dissolved in the oxide, which could move that first error by 0.1 eV (6%) either way. Those are all in Si, SiGe, SiC or SiO₂, and no other material's, passivant's or step's energy was checked. r²SCAN's anharmonic X–H stretches were on average 2.6% from 12 measured ones, some of them on free surfaces. That failed our check, as it did no better between like cases than predicting no change. Against 10 measured levels of dangling bonds at Si and SiC under SiO₂, HSE06 was 0.58 eV off on average (28% of the gap). That failed our check, as it did no better between like cases than predicting no change. On Si its +1/0 levels were on average 0.31 eV too low (28%), and its 0/−1 levels 0.13 eV too high (12%). On SiC those of a C adatom over a second-layer C, which may not be the measured centre, were 2.01 eV too high (62%). Against 46 measured levels of main-group defects in bulk crystals, placed in the middle of such stacks' channels, HSE06 gave a value for 43, and was 0.13 eV off on average (7% of the gap). That missed our marks, but beat predicting no change between like cases. Against 24 measured levels of transition metals placed likewise, HSE06 was 0.18 eV off on average (13% of the gap). That passed our check. Against 9 measured levels in insulators, which are less surely assigned, HSE06 gave a value for 7, and was 0.54 eV off on average (8% of the insulator's calculated gap), mostly too low. That missed our marks, but beat predicting no change between like cases. Against 36 measured valence offsets at insulators, HSE06 was 0.73 eV off on average (36% of their size), mostly too low. That missed our marks, but beat predicting no change between like cases. HSE06's isotropic hyperfine couplings were a median of 22% from 9 measured ones. That missed our marks, but beat predicting no change between like cases. This stack's HSE06 barrier for holes from In₀.₅Ga₀.₅As into amorphous Al₂O₃, as a mean over its interfaces, is 1.17 eV (44%) over one laboratory's measurement. This stack's HSE06 barrier for electrons from the valence edge of In₀.₅Ga₀.₅As into amorphous Al₂O₃, as a mean over its interfaces, is 1.76 eV (52%) under the median of 2 laboratories' measurements. A 4×4 k-mesh moved r²SCAN's formation energies of seven defects by up to 0.03 eV (about 1%) in a stack on Si that is 12 Å wide, and a Si vacancy's by 0.18 eV (about 5%) in one of 11 Å. The search for forms had one round unless the method says two, and it can miss a lower one, above all in a glass. After one round, a harder search put some charge over 0.1 eV lower in r²SCAN in 18 of 70 random defects, by 0.55 eV on average (19% of those formation energies) and up to 1.3. After two, a third round did so in 8 of 50 others, by 0.47 eV on average (23% of those formation energies) and up to 1.0. A state with fewer than two unpaired electrons had our DFT code's light search for lower electronic states, and its standard one lowered none of 180 such states. In 139 defects, VASP's r²SCAN levels on the same structures differed by 0.02 eV on average (0.8% of the first layer's HSE06 gap). In 73 cases drawn at random, a wider search from another seed found a passivated form over 0.1 eV lower in r²SCAN for 21, by up to 3.44 eV (74% of its binding energy). In 69 cases, VASP's r²SCAN binding energy on the same structures differed by 0.03 eV on average (0.5%).", "notes": ["The lone interstitial: In HSE06's charge −1 it brings the new bonds O137–Al138, Al157–H248 and Al171–H248.", "Bare: No vacancy was annealed. An ionic glass can close up around an ionised one, so charge +2 may reach lower forms, which would raise its levels. In two bulk cells of amorphous IGZO, anneals gained 0.5 to 0.9 eV, though much of that may have been the glass's own ageing.", "Bare: Other charges were tried only in r²SCAN, which gave none that HSE06 took up. This cell can't show a shallow level.", "Bare: The defect may have further levels in its own layer's wider gap, since a charge whose orbital lies in the bands of In₀.₅Ga₀.₅As can't be kept on it here.", "With the passivant: In HSE06 these atoms have left their sites in the clean stack, by up to 2.8 Å: in charge −1, H248. The energies and levels of such a charge include that rearrangement.", "With the passivant: The defect may have further levels in its own layer's wider gap, since a charge whose orbital lies in the bands of In₀.₅Ga₀.₅As can't be kept on it here.", "With the passivant: A level within about 1 eV of an edge of amorphous Al₂O₃ may be that of a carrier which the glass traps by itself, beside the defect.", "With the passivant: At a level outside the gap of In₀.₅Ga₀.₅As, one of the two charges would in time give its carrier to those bands. It stays at the defect here, since this thin cell's gap is wider or its own atoms hold it.", "The interstitial H that some binding energies count from isn't at the named place in every charge. In HSE06 its charge −1 lies 3.1 Å into the amorphous Al₂O₃."], "conventions": "Edges, levels and orbitals count from each functional's own valence edge of In₀.₅Ga₀.₅As, where that layer comes nearest to the bare defect, though a lone interstitial inside that layer counts from the edge at its own place. A built-in field makes that edge vary with depth, which moves any energy that changes the charge. A binding energy is what it takes to remove the passivant, and a reaction energy is negative where passivation gives energy off. An energy at an edge or at mid-gap has the Fermi level there in In₀.₅Ga₀.₅As, and each defect in its lowest held charge. Atoms keep their numbers in the clean stack, added ones follow those, and z runs across the layers. Each near atom is at its periodic image nearest the defect, so a bond may cross the cell's edge. An IAO charge is an atom's charge in our DFT code's intrinsic atomic orbitals.", "band_edges_eV": {"HSE06": {"In₀.₅Ga₀.₅As": {"valence": 0.0, "conduction": 0.52}, "amorphous Al₂O₃": {"valence": -3.96, "conduction": 1.48}}, "HISS": {"In₀.₅Ga₀.₅As": {"valence": 0.0, "conduction": 0.84}, "amorphous Al₂O₃": {"valence": -4.57, "conduction": 1.94}}, "TASK": {"In₀.₅Ga₀.₅As": {"valence": 0.0, "conduction": 0.83}, "amorphous Al₂O₃": {"valence": -3.67, "conduction": 2.45}}, "r²SCAN": {"In₀.₅Ga₀.₅As": {"valence": 0.0, "conduction": 0.19}, "amorphous Al₂O₃": {"valence": -3.3, "conduction": 1.07}}, "G₀W₀ from HSE06, in the bulk crystal, on HSE06's scale, with no like correction to the defect's levels": {"known_error": "G₀W₀'s edges aren't shown to be better than the hybrids'. It has no vertex terms or vibrations, its gap of Si is 1.41 eV, or 26% over the 1.12 measured at room temperature, and a start from r²SCAN made seven crystals' gaps 6 to 15% narrower.", "In₀.₅Ga₀.₅As": {"valence": -0.53, "conduction": 0.14}}}, "binding_energy_eV": {"against a free H atom": {"with both in charge 0": {"HSE06": 1.5, "HISS": 1.57, "r²SCAN": 1.8}, "at the valence edge": {"HSE06": 2.76, "HISS": 3.01, "r²SCAN": 2.77}, "at mid-gap": {"HSE06": 2.5, "HISS": 2.59, "r²SCAN": 2.68}, "at the conduction edge": {"HSE06": 2.24, "HISS": 2.17, "r²SCAN": 2.58}}, "against interstitial H, as found at one place 5.0 Å into the amorphous Al₂O₃": {"at the valence edge, where HSE06 gives that the charge −1": {"HSE06": 1.03, "r²SCAN": 0.73}, "at mid-gap, where HSE06 gives that the charge −1": {"HSE06": 0.51, "r²SCAN": 0.53}, "at the conduction edge, where HSE06 gives that the charge −1": {"HSE06": -0.01, "r²SCAN": 0.34}}}, "reaction_energy_at_mid-gap_eV": {"exchanging atoms with H₂ molecules": {"HSE06": -0.23, "HISS": -0.33, "r²SCAN": -0.34}}, "effect on the gap of In₀.₅Ga₀.₅As": {"bare, it is neutral across the gap; with the passivant, it has the charge +1 across the gap, as a fixed charge or an ionised donor": ["HSE06", "HISS", "r²SCAN"], "bare, it is neutral across the gap; with the passivant, it has a deep level in the gap": ["TASK"]}, "lowest_held_charges_as_the_Fermi_level_rises_through_that_gap": {"bare": {"HSE06": ["0"], "HISS": ["0"], "TASK": ["0"], "r²SCAN": ["0"]}, "passivated": {"HSE06": ["+1"], "HISS": ["+1"], "TASK": ["+1", "−1"], "r²SCAN": ["+1"]}}, "charge_transition_levels_eV": {"bare": "No deep level was found.", "passivated": {"+1/0, which are never the lowest together in HSE06": {"HSE06": 1.26, "HISS": 1.44, "TASK": 1.27, "r²SCAN": 0.97}, "+1/−1": {"HSE06": 0.67, "HISS": 0.89, "TASK": 0.65, "r²SCAN": 0.49}, "0/−1, which are never the lowest together in HSE06": {"HSE06": 0.09, "HISS": 0.33, "TASK": 0.04, "r²SCAN": 0.0}}}, "agreement_of_the_functionals": {"spread_of_the_binding_energy_at_mid-gap": "0.18 eV, or 7% of HSE06's binding energy", "all_give_the_reaction_with_the_elements_one_sign": true}, "bare_at_mid-gap_in_HSE06": [{"charge": "0", "net_spin_moment_mu_B": 0, "atoms": [{"atom": "Al158", "bonds_angstrom": {"O116": 1.833, "O219": 1.837, "O143": 1.874, "O139": 1.928, "O198": 1.966, "Al157": 2.826}, "iao_charge": 1.15, "iao_charge_in_the_clean_stack": 1.3}, {"atom": "Al114", "bonds_angstrom": {"O246": 1.777, "O191": 1.851, "As102": 2.478, "Al157": 2.661}, "bond_angles_degrees": [81.6, 85.4, 88.1, 122.7, 123.9, 139.1], "iao_charge": 0.83, "iao_charge_in_the_clean_stack": 1.11}, {"atom": "Al157", "bonds_angstrom": {"O125": 1.824, "O168": 1.842, "O154": 1.901, "Al114": 2.661, "Al158": 2.826}, "iao_charge": 0.86, "iao_charge_in_the_clean_stack": 1.31}, {"atom": "Al123", "bonds_angstrom": {"O212": 1.753, "O219": 1.765, "O226": 1.775, "O203": 1.811}, "bond_angles_degrees": [92.3, 102.1, 104.4, 113.6, 121.2, 121.9], "iao_charge": 1.35, "iao_charge_in_the_clean_stack": 1.33}, {"atom": "O204", "bonds_angstrom": {"Al213": 1.823, "Al138": 1.849, "Al109": 1.926}, "bond_angles_degrees": [96.1, 109.7, 141.1], "iao_charge": -0.89, "iao_charge_in_the_clean_stack": -0.89}, {"atom": "O137", "bonds_angstrom": {"Al178": 1.767, "Al192": 1.796, "Al138": 1.969}, "bond_angles_degrees": [91.8, 112.0, 154.2], "iao_charge": -0.91, "iao_charge_in_the_clean_stack": -0.89}, {"atom": "O139", "bonds_angstrom": {"Al189": 1.72, "Al223": 1.773, "Al158": 1.928}, "bond_angles_degrees": [89.8, 91.8, 140.0], "iao_charge": -0.92, "iao_charge_in_the_clean_stack": -0.89}, {"atom": "Al155", "bonds_angstrom": {"O243": 1.732, "O226": 1.749, "O174": 1.751, "O164": 1.805}, "bond_angles_degrees": [89.1, 103.3, 110.3, 111.7, 117.1, 120.7], "iao_charge": 1.39, "iao_charge_in_the_clean_stack": 1.34}], "distances_across_the_defect_angstrom": {"Al114–Al157": 2.66, "Al158–Al157": 2.83, "Al158–Al114": 3.49}, "new_bonds_angstrom": {"Al114–Al157": 2.66, "O137–Al138": 1.97, "O139–Al158": 1.93}, "broken_bonds_angstrom": {"Al123–O204": 2.47, "O137–Al157": 2.88, "O139–Al155": 3.21}, "largest_move_of_a_host_atom_angstrom": {"within 5 Å": 0.65, "beyond": 0.65}, "included_correction_for_periodic_images_eV": 0.0}], "passivated_in_HSE06": [{"charge": "+1", "net_spin_moment_mu_B": 0, "atoms": [{"atom": "H248", "bonds_angstrom": {"Al157": 1.792, "Al114": 1.847}, "bond_angles_degrees": [120.9], "iao_charge": -0.25}, {"atom": "O139", "bonds_angstrom": {"Al189": 1.737, "Al223": 1.786, "Al158": 1.878}, "bond_angles_degrees": [90.8, 91.3, 141.7], "iao_charge": -0.91, "iao_charge_in_the_clean_stack": -0.89}, {"atom": "Al155", "bonds_angstrom": {"O243": 1.738, "O226": 1.744, "O174": 1.755, "O164": 1.806}, "bond_angles_degrees": [88.2, 101.9, 111.0, 111.7, 114.9, 122.6], "iao_charge": 1.38, "iao_charge_in_the_clean_stack": 1.34}], "new_bonds_angstrom": {"Al114–H248": 1.85, "O139–Al158": 1.88, "Al157–H248": 1.79}, "broken_bonds_angstrom": {"O139–Al155": 2.98}, "largest_move_of_a_host_atom_angstrom": {"within 5 Å": 0.59, "beyond": 0.41}, "included_correction_for_periodic_images_eV": 0.07, "near_atoms_angstrom": {"H248": [-0.06, 0.16, -0.35], "Al157": [-0.87, 1.0, 1.01], "Al158": [0.78, -1.98, 0.22], "Al114": [-0.13, 0.85, -2.06], "O198": [2.26, -0.87, -0.3], "O154": [-2.43, 0.19, 0.47], "O125": [-0.43, -0.01, 2.48], "O168": [0.52, 2.22, 1.08], "O219": [-0.87, -2.38, 0.81], "O116": [0.33, -2.49, -1.47], "O246": [-1.87, 0.98, -2.07], "O191": [0.03, 2.56, -1.51], "O143": [1.44, -1.81, 1.93], "Al213": [-2.52, -1.62, 0.57], "Al230": [3.25, 0.16, 0.76], "Al166": [1.22, -0.49, 3.1], "Al180": [-3.27, 0.83, -1.03], "O139": [1.75, -3.59, 0.28], "Al189": [2.74, -2.97, 1.57], "Al223": [1.69, -3.74, -1.49], "O243": [0.34, 4.9, 0.05], "O164": [0.24, 4.42, 2.75], "O226": [-0.28, -4.99, 2.16], "Al155": [0.87, 5.6, 1.54], "O174": [2.55, -5.74, 1.86]}}, {"charge": "0", "net_spin_moment_mu_B": 1, "atoms": [{"atom": "H248", "bonds_angstrom": {"Al158": 1.712, "Al157": 1.725}, "bond_angles_degrees": [128.8], "iao_charge": -0.24}, {"atom": "Al114", "bonds_angstrom": {"O246": 1.796, "O191": 1.831, "As102": 2.499}, "bond_angles_degrees": [87.2, 121.1, 142.9], "iao_charge": 0.78, "iao_charge_in_the_clean_stack": 1.11}], "new_bonds_angstrom": {"Al157–H248": 1.72, "Al158–H248": 1.71}, "largest_move_of_a_host_atom_angstrom": {"within 5 Å": 0.4, "beyond": 0.15}, "hirshfeld_spins": {"Al114": 0.3, "Ga94": 0.11, "As102": 0.1, "O191": 0.05}, "hyperfine_couplings_MHz": [{"atom": "As102", "isotope": "As-75", "isotropic": 868.9, "principal_values": [838.3, 869.0, 899.4]}, {"atom": "Al114", "isotope": "Al-27", "isotropic": 760.6, "principal_values": [735.2, 739.5, 807.0]}, {"atom": "Ga94", "isotope": "Ga-69", "isotropic": 733.3, "principal_values": [706.7, 710.7, 782.4]}, {"atom": "As86", "isotope": "As-75", "isotropic": 116.9, "principal_values": [105.0, 108.8, 137.0]}], "localised_orbitals": [{"eV": 0.49, "spin": "up", "filling": 1.0, "share_on_the_near_atoms": 0.46, "largest_shares": {"Al114": 0.26, "As102": 0.12, "Ga94": 0.11, "H248": 0.07}}], "included_correction_for_periodic_images_eV": 0.0}, {"charge": "−1", "net_spin_moment_mu_B": 0, "atoms": [{"atom": "H248", "bonds_angstrom": {"Al157": 1.657, "Al171": 1.827}, "bond_angles_degrees": [135.3], "iao_charge": -0.25}], "new_bonds_angstrom": {"O137–Al138": 2.21, "Al157–H248": 1.66, "Al171–H248": 1.83}, "largest_move_of_a_host_atom_angstrom": {"within 5 Å": 0.31, "beyond": 0.17}, "included_correction_for_periodic_images_eV": 0.07}], "hydrogen's_vibrations_in_r²SCAN": {"charge": "+1", "harmonic_modes_of_its_H_with_all_other_atoms_held_per_cm": [913, 1080, 1296], "their_zero_point_energy_eV": {"H": 0.204, "D": 0.144}}, "higher_forms_with_the_passivant": {"charge +1": {"r²SCAN": [{"eV_higher": 2.29, "net_spin_moment_mu_B": 0, "new_bonds_angstrom": {"Al114–Al157": 2.66, "O125–H248": 0.99, "O137–Al138": 1.94, "O139–Al158": 1.91, "Al166–O209": 2.04, "O167–Al173": 2.19}, "broken_bonds_angstrom": {"Al123–O204": 2.6, "O137–Al157": 2.89, "O139–Al155": 3.24}}, {"eV_higher": 2.36, "net_spin_moment_mu_B": 0, "new_bonds_angstrom": {"Al114–Al157": 2.65, "O137–Al138": 1.99, "O139–Al158": 1.89, "O167–Al173": 2.17, "O168–H248": 0.98, "O187–Al230": 1.92}, "broken_bonds_angstrom": {"Al123–O204": 2.49, "O137–Al157": 2.84, "O139–Al155": 3.16, "O187–Al194": 2.67}}, {"eV_higher": 2.52, "net_spin_moment_mu_B": 0, "new_bonds_angstrom": {"O137–Al138": 1.98, "O139–Al158": 1.89, "Al157–Al158": 2.74, "Al166–O209": 2.19, "O167–Al173": 2.23, "O198–H248": 0.98}, "broken_bonds_angstrom": {"Al123–O204": 2.55, "O137–Al157": 2.95, "O139–Al155": 3.37, "Al158–O198": 2.4}}]}, "charge −1": {"r²SCAN": [{"eV_higher": 0.95, "net_spin_moment_mu_B": 0, "new_bonds_angstrom": {"Al157–H248": 1.71, "Al158–H248": 1.69, "Al166–O209": 2.23}, "broken_bonds_angstrom": {"Al155–O164": 2.87}}]}}, "run_times": ["r²SCAN relaxation in our DFT code, 32 runs (246 to 248 atoms): 162 to 1,549 s each on 16 vCPUs (AMD EPYC, Intel Xeon, Intel Xeon 6975P-C).", "search of the defect's forms with the learned potential PET-MAD, 6 runs (246 to 248 atoms): 171 to 405 s each on 16 vCPUs (AMD EPYC, Intel Xeon).", "r²SCAN single point with a search for lower states in our DFT code, 4 runs (246 to 248 atoms): 108 to 416 s each on 32 vCPUs (AMD EPYC, AMD EPYC 9755, Intel Xeon).", "r²SCAN rough single points on the proposed forms in our DFT code, 19 runs (246 to 248 atoms): 132 to 792 s each on 16 vCPUs (AMD EPYC, AMD EPYC 9755, Intel Xeon, Intel Xeon 6975P-C).", "relaxations with a learned potential, and not DFT, 12 runs (246 to 248 atoms): 5 to 22 s each on one shared H100.", "HSE06 relaxation in our DFT code, 4 runs (246 to 248 atoms): 280 to 749 s each on 32 vCPUs (AMD EPYC, AMD EPYC 9755, Intel Xeon).", "HSE06 single point with a search for lower states in our DFT code (247 atoms): 54 s on one H200.", "HSE06 single point with a search for lower states in our DFT code, 3 runs (246 to 248 atoms): 1,850 to 2,653 s each on 60 vCPUs (Intel Xeon).", "HISS single point with a search for lower states in our DFT code, 4 runs (246 to 247 atoms): 67 to 85 s each on one H100.", "HISS single point with a search for lower states in our DFT code (247 atoms): 81 s on one H200.", "TASK single point with a search for lower states in our DFT code, 4 runs (246 to 247 atoms): 16 to 21 s each on one H100.", "TASK single point with a search for lower states in our DFT code (247 atoms): 102 s on 32 vCPUs (AMD EPYC).", "r²SCAN relaxation in our DFT code, 27 runs (247 to 248 atoms): 14 to 38 s each on one H100.", "r²SCAN single point with a search for lower states in our DFT code, 5 runs (247 to 248 atoms): 14 to 18 s each on one H100.", "HSE06 relaxation in our DFT code, 3 runs (247 atoms): 21 to 41 s each on one H100.", "HSE06 single point with a search for lower states in our DFT code, 3 runs (247 atoms): 52 to 57 s each on one H100.", "r²SCAN displacements of hydrogen in our DFT code (247 atoms): 357 s on 16 vCPUs (Intel Xeon 6975P-C)."]}